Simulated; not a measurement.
{"formula": "SrSnS3", "space_group": "Pnma", "property": "point defect", "of": {"defect": "La on Sr's site"}, "method": {"name": "HSE06 supercell at one k-point, with the atoms held where r²SCAN left them after a search in PBEsol, and corrected for its size", "program": "VASP 6.6.1, with our DFT code for the band gap and the permittivities, and pydefect 0.10.1 for the correction"}, "notes": ["Charges from +1 to −1 were calculated, in a supercell of 80 atoms whose images lie 11.4 Å apart. There, at one mean-value k-point, away from Γ, VASP relaxed ten defect structures with PBEsol, and then, with r²SCAN, the best at each charge that the defect held. A relaxation stops, often at its first step in the second functional, once it is predicted to gain under 4 meV more in the first or 8 meV in the second, and that gain is counted. One that runs out of steps may have up to 50 meV left. The size correction (after Kumagai and Oba) uses a static permittivity of 14 to 20 by axis.", "Only the nearest neighbours are listed, so longer bonds may be left out.", "A shallow level's depth isn't the hybrid's own, since the model takes its mass and permittivity from the study in r²SCAN.", "The remaining notes are on the crystal's structure and ground state.", "The gap in r²SCAN is typically 20 to 30% too narrow, by our tests."], "caution": "Some of these results are doubtful; see the notes after them.", "structure": {"cell": {"a": 8.336, "b": 3.888, "c": 14.179}, "sites": [["Sr", "4c", 0.0754, 0.25, 0.1769], ["Sn", "4c", 0.3278, 0.25, 0.9422], ["S", "4c", 0.2039, 0.25, 0.785], ["S", "4c", 0.3472, 0.25, 0.5047], ["S", "4c", 0.4737, 0.25, 0.1043]], "relaxed_in": "r²SCAN", "starting_structure": "a calculated one from the Materials Project"}, "values": {"host_band_gap_eV": 1.61, "stable_charges": [1, 0], "transition_levels": [{"charges": "+1/0", "above_valence_band_eV": 1.58, "below_conduction_band_eV": 0.03, "kind": "shallow donor"}]}, "ground_state": {"method": "r²SCAN", "program": "our DFT code", "energy_above_hull_meV_per_atom": 4, "magnetic_order": "none"}, "notes_on_the_results": {"notes": ["VASP then ran HSE06 on three of the defect's structures and on the perfect cell, with the atoms held. Those are the states that were stable in r²SCAN or might become so, with any other spin that lay lowest in PBEsol but that neither of the two could hold, and the hybrid hasn't tested any other charge. The valence-band top is the perfect cell's highest level, moved by r²SCAN's step from its k-point to the true top, and the gap of 1.6 eV is HSE06's by our DFT code. These values leave out spin–orbit coupling, which hardly changes the ground state's gap.", "As the Fermi level rises through the gap, the defect's charge goes from +1 to 0. (+1/0) is shallow: no deeper state of its electron was found, and a hydrogen-like model with a calculated band mass of 0.61 free-electron masses binds it by roughly 0.029 eV. No negative state was found to be stable in the gap.", "Counting from the valence-band top, the study from r²SCAN's energies, in the same gap, has (+1/0) shallow, about 0.029 eV from the conduction-band bottom by a hydrogen-like model.", "At a charge of +1, it has 9 S at 3.00 to 3.41 Å, where Sr had 9 S at 3.08 to 3.48 Å.", "Where La has a partly filled d or f shell, its levels are less sure, since its structures and spins come from semilocal functionals, and a hybrid too can misplace such a shell. At a charge of −1 the extra electrons spread widely from each of the search's usual starting structures that settled in PBEsol, whose conduction band lies too low. So four distorted starting structures were relaxed again at a k-point where that band lies 0.20 eV higher. None gave a settled structure with those electrons localised in the gap. A DX centre isn't ruled out."], "on_the_method": {"known_error": "Twenty donors' levels were 0.13 eV from measured ones on average, but the eight deeper than 0.1 eV were 0.3 off and the worst 1.2."}}, "run_times": {"this_property": ["Our DFT code, r²SCAN single point (20 atoms, 24 k-points): 17 s on 4 vCPUs (AMD EPYC).", "Our DFT code, HSE06 single point with band energies (20 atoms, 32 k-points, bands at 4 k-points): 2.6 min on 32 vCPUs (AMD EPYC).", "Our DFT code, r²SCAN single point with band energies (20 atoms, 42 k-points, bands at 4 k-points): 23 s on 4 vCPUs (AMD EPYC).", "Our DFT code, r²SCAN DFPT Γ-point phonons, permittivity and Born charges with their ground state (20 atoms, 60 k-points, further k-points of its own for the field's response): 1.7 min on 16 vCPUs (AMD EPYC).", "pydefect, finite-size charge corrections, 15 runs: 2 to 5 s each on 4 vCPUs (AMD EPYC), summing to 42 s.", "Its runs, timed or not, include those on the perfect crystal, and the semilocal search for the defect's structures."]}}